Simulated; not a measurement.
{"formula": "BaZnP2O7", "space_group": "P-1", "property": "electric field gradients and quadrupole couplings", "method": {"name": "r²SCAN", "program": "dft", "known_error": "In our tests on 74 crystals, 83 quadrupole couplings of various elements lay typically 10% from the measured ones, and within 25% four times in five, though small ones can be far off."}, "notes": ["The gradients are for atoms at rest. Vzz is the tensor's principal value of largest size. A coupling is the size of eQVzz/h, for the isotope's tabulated quadrupole moment Q (Stone, IAEA, INDC(NDS)-0833, 2021). A site's number counts its element's sites in the structure's order.", "The remaining notes are on the crystal's structure and ground state.", "The gap in r²SCAN is typically 20 to 30% too narrow, by our tests."], "caution": "Some of these results are doubtful; see the notes after them.", "structure": {"cell": {"a": 5.311, "b": 7.36, "c": 7.595, "alpha": 102.57, "beta": 92.53, "gamma": 94.12}, "sites": [["Ba", "2i", 0.2015, 0.2766, 0.4318], ["Zn", "2i", 0.2006, 0.1119, 0.8947], ["P", "2i", 0.2974, 0.7689, 0.2854], ["P", "2i", 0.2947, 0.6888, 0.8997], ["O", "2i", 0.0678, 0.8856, 0.2974], ["O", "2i", 0.1112, 0.8449, 0.9061], ["O", "2i", 0.2146, 0.522, 0.7532], ["O", "2i", 0.2702, 0.6275, 0.0899], ["O", "2i", 0.2954, 0.6519, 0.4257], ["O", "2i", 0.4315, 0.2313, 0.1034], ["O", "2i", 0.4557, 0.1088, 0.7034]], "relaxed_in": "r²SCAN", "starting_structure": "a measured one from the Crystallography Open Database"}, "values": {"sites": {"Ba": {"Vzz_1e21_V_per_m2": -7.16, "asymmetry": 0.75, "isotope": "137Ba", "quadrupole_coupling_size_MHz": 40.8, "highest_NQR_line_MHz": 22.3}, "Zn": {"Vzz_1e21_V_per_m2": 5.55, "asymmetry": 0.87, "Vzz_axis": "at 80° to its shortest bond (to O)", "isotope": "67Zn", "quadrupole_coupling_size_MHz": 16.4, "highest_NQR_line_MHz": 4.42}, "P1": {"Vzz_1e21_V_per_m2": 5.44, "asymmetry": 0.35}, "P2": {"Vzz_1e21_V_per_m2": 5.35, "asymmetry": 0.85}, "O1": {"Vzz_1e21_V_per_m2": 8.67, "asymmetry": 0.45, "isotope": "17O", "quadrupole_coupling_size_MHz": 5.37, "highest_NQR_line_MHz": 1.55}, "O2": {"Vzz_1e21_V_per_m2": 8.51, "asymmetry": 0.48, "isotope": "17O", "quadrupole_coupling_size_MHz": 5.27, "highest_NQR_line_MHz": 1.52}, "O3": {"Vzz_1e21_V_per_m2": 8.02, "asymmetry": 0.17, "isotope": "17O", "quadrupole_coupling_size_MHz": 4.96, "highest_NQR_line_MHz": 1.48}, "O4": {"Vzz_1e21_V_per_m2": 12.5, "asymmetry": 0.57, "isotope": "17O", "quadrupole_coupling_size_MHz": 7.72, "highest_NQR_line_MHz": 2.19}, "O5": {"Vzz_1e21_V_per_m2": 7.74, "asymmetry": 0.08, "isotope": "17O", "quadrupole_coupling_size_MHz": 4.79, "highest_NQR_line_MHz": 1.43}, "O6": {"Vzz_1e21_V_per_m2": 9.31, "asymmetry": 0.49, "isotope": "17O", "quadrupole_coupling_size_MHz": 5.76, "highest_NQR_line_MHz": 1.66}, "O7": {"Vzz_1e21_V_per_m2": 8.51, "asymmetry": 0.33, "isotope": "17O", "quadrupole_coupling_size_MHz": 5.27, "highest_NQR_line_MHz": 1.55}}}, "ground_state": {"method": "r²SCAN", "program": "dft", "energy_above_hull_meV_per_atom": 0, "magnetic_order": "none"}, "notes_on_the_results": {"notes": ["Where the asymmetry is near 1, Vzz's sign and axis say little."]}, "run_times": {"this_property": ["r²SCAN single point with electric field gradients (22 atoms, 140 k-points): 19 s on 16 vCPUs (AMD EPYC)."]}}